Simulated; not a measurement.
{"title": "H₂O breaking the Ge–Ge back bond of (*Ge)₂(*GeH)Ge(OH), on Ge(100)-(2×1), with one OH and one H on each dimer, and every OH on the same side of the row, at site 2", "sort": "cleavage of a back bond", "process": "chemical etching, by neutral molecules or atoms in a vacuum, with no ions, light or solvent", "equation": "(*Ge)₂(*GeH)Ge(OH) + H₂O(g) → (*Ge)(*GeH)Ge(OH)₂ + *GeH", "notation": "A star marks an atom that is bound to the rest of the solid, a dot a dangling bond, and (g) one molecule or atom in the gas.", "surface": "Ge(100)-(2×1), with one OH and one H on each dimer, and every OH on the same side of the row.", "molecules": ["H₂O, water"], "series": [{"series": "A molecule breaks one of a surface atom's bonds (the proton's relay: none; the surface: Ge(100)-(2×1), with one OH and one H on each dimer, and every OH on the same side of the row; the site: 2; the bond: to *Ge (a back bond); the atom's end groups: (OH); the atom's bonds to the solid: 3)", "what_changes": "the etchant", "here": "H₂O"}, {"series": "A molecule breaks one of a surface atom's bonds (the etchant: H₂O; the surface: Ge(100)-(2×1), with one OH and one H on each dimer, and every OH on the same side of the row; the site: 2; the bond: to *Ge (a back bond); the atom's end groups: (OH); the atom's bonds to the solid: 3)", "what_changes": "the proton's relay", "here": "none"}, {"series": "A molecule breaks one of a surface atom's bonds (the etchant: H₂O; the proton's relay: none; the surface: Ge(100)-(2×1), with one OH and one H on each dimer, and every OH on the same side of the row; the site: 2; the atom's end groups: (OH); the atom's bonds to the solid: 3; the kind of bond: one to the solid)", "what_changes": "the bond", "here": "to *Ge (a back bond)"}, {"series": "A molecule breaks one of a surface atom's bonds (the etchant: H₂O; the proton's relay: none; the atom's end groups: (OH); the atom's bonds to the solid: 3; the kind of bond: one to the solid)", "what_changes": "the surface and its site, and where an atom has unlike bonds the one that breaks", "here": "Ge(100)-(2×1), with one OH and one H on each dimer, and every OH on the same side of the row; site 2; (*Ge)₂(*GeH)Ge(OH); bond to *Ge (a back bond)"}], "method": {"slab": "The slab was cut from the bulk crystal, with 7 atomic layers and an H-capped back. The lowest 2 layers and their H are held. The best arrangements from annealing with the learned potential PET-MAD-S were at most 0.01 eV lower in DFT. For this record DFT relaxed all but the 32 held atoms of the slab's 84 (Ge₅₆H₂₄O₄), in a periodic cell of 11.31 by 11.31 Å at 90° (1.28 nm²) that is 27.5 Å high. The cell's sides and the held atoms' places were set beforehand, with our DFT code, another plane-wave PAW code.", "dft": "Plane-wave PAW DFT in VASP 6.6.1, with a cutoff of 500 eV, a 2×2 mesh of k-points shifted from Γ by 0.5 and 0.5 of a step, Gaussian smearing of 0.01 eV and a dipole correction. Each gas is one molecule in a box, at the same cutoff. The PAW datasets are VASP's Ge_GW, Ge_d, H_GW and O_GW_new, whose projectors are applied in real space on slabs. Of an element's two, the one with the d shell as valence is for its atoms in the bonds that the search named, those that leave, those bound to N, O or F before the step, and a gas's. Structures were converged on r²SCAN+rVV10's own forces, to 0.03 eV/Å unless a doubt says otherwise, by our optimiser, in which a learned potential only chooses the next point. Each energy is then a single point from a fresh start, with its total moment held at a whole number. Where a closed shell on a slab had orbitals that polarise easily, or a narrow gap, a start with opposed moments was tried too, and a triplet if that won, if the gap was narrow or, in r²SCAN+rVV10, if one atom had filled and empty levels close together. A molecule with a small gap was tried at other total moments. Other methods began from r²SCAN+rVV10's moments, and on a slab kept an open shell's total. The lowest state is given, and that search can miss a lower one. The values in HSE06-D3(BJ), rev-vdW-DF2 and RPBE are such single points on r²SCAN+rVV10's structures, and not those methods' own minima or saddles. RPBE has no dispersion term, so can put a state that dispersion binds, as it does a large adsorbed molecule, far too high. The values on a finer k-mesh are single points on the same structures. Short launches in RPBE start each run, seed its spins, and print the charges of r²SCAN+rVV10's orbitals, which they then hold still. Their energies and forces, of which VASP can warn, aren't used. HSE06's exact exchange is on VASP's coarser grid (PRECFOCK = Fast), which by an estimate puts about 1% of such cases off by 0.02 to 0.05 eV, or over 10% of a small value.", "search": "Paths were searched with the potential PET-MAD (PET-MAD-S 1.6, learned from r²SCAN without spin), with D3(BJ) added. From 2 choices of reacting atoms it relaxed 179 poses with the bonds half made, tried to climb from 26 of them to saddles, and drove the bonds from 16 other starts, and found 39 paths, repeats included. 3 of the lowest paths were then tried in DFT. The record gives one that runs downhill from the gas if there is one, and otherwise the lowest, preferring those without side reactions. Each saddle has a negative curvature in DFT, and was followed down on both sides. A lower path, or another reaction altogether, may exist. Any barrier between the gas and the path's start wasn't searched for in DFT. Beside those counts, a second search from 40 new starts, with another learned potential, offered DFT one further path. The path that is given came from it. The lowest product was also sought by a second search, from new starts.", "clusters": "A value “on a cluster” is the slab's in HSE06-D3(BJ), plus the named method's less HSE06-D3(BJ)'s on H18Ge9O2, which is cut from each structure around the reacting atoms, with H on its 13 cut bonds. A gas is its own cluster. Those runs are PySCF's, all-electron and scalar-relativistic (X2C), with density fitting and no counterpoise correction. The functionals are in x2c-TZVPPall with added diffuse functions, and the VV10 and rVV10 terms are evaluated on densities that were converged without them. Whatever the cluster leaves out, such as most of a molecule's binding by dispersion, stays the hybrid's. As a test of the cut, the change from r²SCAN+rVV10 to HSE06-D3(BJ) in the barrier differs by 0.05 eV between cluster and slab, or 3% of that value. In six steps of deposition, ωB97M-V's values on a cluster lay a mean 0.07 eV (6%) from its values on the whole slab in our DFT code, mostly binding more, and 0.19 eV (25%) for one adsorption.", "zero_point_terms": "They are harmonic, from the vibrations of 13 atoms at and around the reacting bonds, with all the others held. DFT's are from central differences of 0.03 Å, which soften the turning of an X–H, so that a free H₂'s or HF's reads up to about 200i cm⁻¹. "}, "known_errors": ["Where 17 saddles from the same search were set against experiments, mostly for small molecules on silicon and metals, r²SCAN+rVV10's energy from the gas was off by 0.38 eV on average (70% of their mean size), and too low in 16. Against seven measured activation energies of eliminations from silanes, halodisilanes and germanes in the gas, r²SCAN+rVV10 with zero-point terms was off by 0.18 eV on average (8%), and missed our mark on the changes between like reactions (0.28 eV off, or about 100% of their mean size). On those molecules ωB97M-V (7%) and CCSD(T) (5%) met our marks. The highest step of one atom's removal didn't predict the measured activation energies of eight whole etches of Si and SiO₂, and missed our mark. Three of those, all by halogens or their atoms, had a stage for which no path to a stable product was found, and the other five were off by 0.8 eV on average (about 80%). These checks, and any counts of repeated searches, are from calculations in our DFT code, another code. The quickest 26 of 28 steps that were searched afresh in both codes had the same sort of outcome, though in one a search found only a part of the path. Their r²SCAN+rVV10 barriers and other energies differed by a mean 0.018 eV (under 2%), and by at most 0.05 eV but for two reaction energies (0.13 and 0.28 eV), whose searches probably found different products. The other 2 weren't compared.", "In a random 44 steps with a whole barrier, a harder search from another seed moved that by a mean 0.04 eV (3%), and lowered no highest saddle by over 0.05 eV, but in two it found only a barrier 0.3 or 0.5 eV (5 or 48%) higher. Of eight with a partial or stray path, it lowered one by 1.05 eV (75% of those barriers' mean). Of 11 with no barrier, it gave a saddle in one. ", "Energies are electronic ones, extrapolated to no smearing, with no zero-point, thermal or entropy terms and no spin–orbit coupling. They hold for this slab and coverage, and the slab's size wasn't varied for this case."], "reacting_bonds": {"mechanism_searched": "The reacting Ge atom gains OH, and the Ge atom from which it parts gains H.", "site_and_mechanism": "directly", "bonds_to_form": ["Ge49–O85", "Ge41–H86"], "bonds_to_break": ["O85–H86", "Ge49–Ge41"]}, "outcome": "One saddle was found on the path.", "values": [{"quantity": "barrier", "definition": "The energy of the saddle less that of the path's start.", "eV": {"r²SCAN+rVV10": 1.63, "HSE06-D3(BJ)": 1.82, "rev-vdW-DF2": 1.6, "RPBE": 1.76, "ωB97M-V on a cluster": 1.83, "r²SCAN+rVV10 on a finer k-mesh": 1.64}, "agreement": "The slab's 3 methods with dispersion span 0.22 eV, or 13% of r²SCAN+rVV10's value.", "zero_point_term_to_add_eV": {"r²SCAN+rVV10": -0.16}}, {"quantity": "saddle's energy from the gas", "definition": "The energy of the saddle less that of the reactants apart. It's negative where the saddle lies below the gas's level.", "eV": {"r²SCAN+rVV10": 0.92, "HSE06-D3(BJ)": 1.16, "rev-vdW-DF2": 0.9, "RPBE": 1.47, "ωB97M-V on a cluster": 1.19, "r²SCAN+rVV10 on a finer k-mesh": 0.92}, "agreement": "The slab's 3 methods with dispersion agree on the sign, and span 0.26 eV, or 28% of r²SCAN+rVV10's value. RPBE, without dispersion, has the same sign as r²SCAN+rVV10.", "zero_point_term_to_add_eV": {"r²SCAN+rVV10": -0.06}}, {"quantity": "reverse barrier", "definition": "The energy of the saddle less that of the path's end.", "eV": {"r²SCAN+rVV10": 0.77, "HSE06-D3(BJ)": 0.8, "rev-vdW-DF2": 0.7, "RPBE": 0.77, "ωB97M-V on a cluster": 0.91, "r²SCAN+rVV10 on a finer k-mesh": 0.77}, "agreement": "The slab's 3 methods with dispersion span 0.10 eV, or 13% of r²SCAN+rVV10's value.", "zero_point_term_to_add_eV": {"r²SCAN+rVV10": -0.06}}, {"quantity": "adsorption energy", "definition": "The energy of the path's start less that of the reactants apart. It's negative where the gas binds, before it reacts. Only places near the reacting sites were searched.", "eV": {"r²SCAN+rVV10": -0.72, "HSE06-D3(BJ)": -0.66, "rev-vdW-DF2": -0.69, "RPBE": -0.29, "ωB97M-V on a cluster": -0.65, "r²SCAN+rVV10 on a finer k-mesh": -0.72}, "agreement": "The slab's 3 methods with dispersion agree on the sign, and span 0.06 eV, or 8% of r²SCAN+rVV10's value. RPBE, without dispersion, has the same sign as r²SCAN+rVV10.", "zero_point_term_to_add_eV": {"r²SCAN+rVV10": 0.1}}, {"quantity": "reaction energy", "definition": "The energy of the path's end less that of the reactants apart. It's negative where the step releases energy. The product is the minimum in which this path ends, and may not be the lowest.", "eV": {"r²SCAN+rVV10": 0.14, "HSE06-D3(BJ)": 0.36, "rev-vdW-DF2": 0.2, "RPBE": 0.7, "ωB97M-V on a cluster": 0.28, "r²SCAN+rVV10 on a finer k-mesh": 0.15}, "agreement": "The slab's 3 methods with dispersion agree on the sign, and span 0.22 eV, or 157% of r²SCAN+rVV10's value. RPBE, without dispersion, has the same sign as r²SCAN+rVV10.", "zero_point_term_to_add_eV": {"r²SCAN+rVV10": 0.0}}], "rate_constants": {"about": "log₁₀ of rates in s⁻¹ over one saddle at one site, by harmonic transition-state theory. Each takes its method's energies, and r²SCAN+rVV10's quantum vibrations of the atoms that the zero-point terms cover, with those under 50 cm⁻¹ raised to that. The spread is that of the methods with dispersion. It isn't the whole error, since tunnelling, other paths, anharmonic motion and the other atoms' entropy are left out. None is given where a barrier is too low for the theory, or from a molecule that the method binds by under 3kT. They haven't been checked against measurements, and aren't rates of growth or etching.", "tables": [{"of": "From the gas over the saddle. It's for a free site and an ideal gas at 1 Torr, and holds while adsorbed molecules mostly desorb again. None is given where they would mostly fill the site.", "rates": [{"celsius": 25, "log10_per_second": {"r²SCAN+rVV10": null, "HSE06-D3(BJ)": -16.2, "rev-vdW-DF2": null, "RPBE": -21.3, "ωB97M-V on a cluster": -16.5}}, {"celsius": 250, "log10_per_second": {"r²SCAN+rVV10": -5.9, "HSE06-D3(BJ)": -8.3, "rev-vdW-DF2": -5.8, "RPBE": -11.3, "ωB97M-V on a cluster": -8.5}, "spread_in_decades": 2.7}, {"celsius": 600, "log10_per_second": {"r²SCAN+rVV10": -2.5, "HSE06-D3(BJ)": -4.0, "rev-vdW-DF2": -2.5, "RPBE": -5.7, "ωB97M-V on a cluster": -4.1}, "spread_in_decades": 1.6}]}, {"of": "From the path's start over the saddle. The molecule can desorb instead, so this doesn't rank gases by how readily they react.", "rates": [{"celsius": 25, "log10_per_second": {"r²SCAN+rVV10": -12.8, "HSE06-D3(BJ)": -16.0, "rev-vdW-DF2": -12.2, "RPBE": -14.8, "ωB97M-V on a cluster": -16.2}, "spread_in_decades": 4.0}, {"celsius": 250, "log10_per_second": {"r²SCAN+rVV10": -2.1, "HSE06-D3(BJ)": -3.9, "rev-vdW-DF2": -1.7, "RPBE": -3.3, "ωB97M-V on a cluster": -4.0}, "spread_in_decades": 2.3}, {"celsius": 600, "log10_per_second": {"r²SCAN+rVV10": 3.7, "HSE06-D3(BJ)": 2.6, "rev-vdW-DF2": 3.9, "RPBE": null, "ωB97M-V on a cluster": 2.5}, "spread_in_decades": 1.4}]}, {"of": "Backwards from the path's end over the saddle.", "rates": [{"celsius": 25, "log10_per_second": {"r²SCAN+rVV10": 0.7, "HSE06-D3(BJ)": 0.3, "rev-vdW-DF2": 1.9, "RPBE": 0.8, "ωB97M-V on a cluster": -1.6}, "spread_in_decades": 3.5}, {"celsius": 250, "log10_per_second": {"r²SCAN+rVV10": 6.0, "HSE06-D3(BJ)": 5.8, "rev-vdW-DF2": 6.7, "RPBE": 6.1, "ωB97M-V on a cluster": 4.7}, "spread_in_decades": 2.0}, {"celsius": 600, "log10_per_second": {"r²SCAN+rVV10": 8.9, "HSE06-D3(BJ)": 8.7, "rev-vdW-DF2": 9.3, "RPBE": 8.9, "ωB97M-V on a cluster": 8.1}, "spread_in_decades": 1.2}]}]}, "notes": ["A separate search over sites and conformers found no product of this equation alone that lies more than 0.05 eV below this path's."], "states": {"about": "All of these are r²SCAN+rVV10's, unless a key names another method. An atom's number is its place in the cell, and a bonded neighbour is any atom within about 1.3 times the sum of the covalent radii, which at a saddle can be a mere contact. Energies count from the surface before the step, with any arriving gas far away. An imaginary wavenumber is from DFT's curvature along a direction that the optimiser's model gave, so its size is roughly a lower limit. Stiff vibrations are the harmonic ones above 1300 cm⁻¹, of the atoms around the reacting bonds alone. A slab's gap and edges are those of the whole thin slab at its k-points, surface states and underside included, so they aren't the material's own. Those points omit Γ, so they can overstate even the slab's gap, and serve only to compare states. Where a molecule has no bound empty level, its LUMO is a state of its box. The dipole is the whole cell's, and is positive where its positive end is on top. Bader's charges are left out where their basins were doubtful, and on a slab with covalent bonds between like atoms, where their signs can mislead. Hirshfeld's are on another scale, and are usually several times smaller. ", "in_order": [{"state": "the surface before the step", "is": "a minimum", "lengths_Å": {"Ge49–Ge41": 2.45}, "stiff_vibrations_per_cm": [2085, 3760], "bonded_neighbours_Å": {"Ge41": "Ge56 2.44, Ge49 2.45, Ge36 2.45, Ge33 2.47", "Ge49": "O73 1.80, Ge42 2.44, Ge41 2.45, Ge52 2.52"}, "hirshfeld_charges_e": {"Ge41": -0.01, "Ge49": 0.17}, "gap_eV": {"r²SCAN+rVV10": 1.4, "HSE06-D3(BJ)": 1.77}, "band_edges_from_the_vacuum_eV": {"r²SCAN+rVV10": {"highest_filled": -5.08, "lowest_empty": -3.68}, "HSE06-D3(BJ)": {"highest_filled": -5.31, "lowest_empty": -3.54}}, "dipole_e_Å": -0.15}, {"state": "the arriving gas", "is": "a molecule of H₂O", "lengths_Å": {"O85–H86": 0.96}, "stiff_vibrations_per_cm": [1629, 3778, 3882], "bonded_neighbours_Å": {"O85": "H86 0.96, H87 0.96", "H86": "O85 0.96"}, "hirshfeld_charges_e": {"O85": -0.31, "H86": 0.15}, "homo_lumo_gap_eV": {"r²SCAN+rVV10": 7.19, "HSE06-D3(BJ)": 7.95}}, {"state": "the path's start", "is": "a minimum", "energy_eV": -0.72, "lengths_Å": {"Ge49–O85": 3.52, "Ge41–H86": 4.22, "O85–H86": 0.96, "Ge49–Ge41": 2.46}, "stiff_vibrations_per_cm": [1649, 2089, 3384, 3464, 3821], "bonded_neighbours_Å": {"Ge41": "Ge56 2.45, Ge49 2.46, Ge36 2.46, Ge33 2.47", "Ge49": "O73 1.79, Ge42 2.45, Ge41 2.46, Ge52 2.51", "O85": "H86 0.96, H87 0.98", "H86": "O85 0.96"}, "hirshfeld_charges_e": {"Ge41": 0.0, "Ge49": 0.18, "O85": -0.25, "H86": 0.15}, "gap_eV": {"r²SCAN+rVV10": 1.39, "HSE06-D3(BJ)": 1.75}, "dipole_e_Å": -0.12}, {"state": "the saddle", "is": "a saddle", "energy_eV": 0.92, "lengths_Å": {"Ge49–O85": 1.9, "Ge41–H86": 1.77, "O85–H86": 1.25, "Ge49–Ge41": 3.44}, "angles_deg": {"H86–O85–Ge49": 90, "Ge41–Ge49–O85": 61, "O85–H86–Ge41": 164, "Ge49–Ge41–H86": 36}, "imaginary_wavenumber_per_cm": 850, "stiff_vibrations_per_cm": [2058, 3577, 3783], "bonded_neighbours_Å": {"Ge41": "H86 1.77, Ge33 2.42, Ge56 2.43, Ge36 2.44", "Ge49": "O73 1.81, O85 1.90, Ge42 2.48, Ge52 2.49", "O85": "H87 0.98, H86 1.25, Ge49 1.90", "H86": "O85 1.25, Ge41 1.77"}, "hirshfeld_charges_e": {"Ge41": -0.05, "Ge49": 0.31, "O85": -0.21, "H86": 0.02}, "gap_eV": {"r²SCAN+rVV10": 1.27, "HSE06-D3(BJ)": 1.64}, "dipole_e_Å": 0.02}, {"state": "the path's end", "is": "a minimum", "energy_eV": 0.14, "lengths_Å": {"Ge49–O85": 1.78, "Ge41–H86": 1.54, "O85–H86": 2.53, "Ge49–Ge41": 3.66}, "stiff_vibrations_per_cm": [2049, 2079, 3610, 3758], "bonded_neighbours_Å": {"Ge41": "H86 1.54, Ge36 2.42, Ge56 2.42, Ge33 2.43", "Ge49": "O85 1.78, O73 1.82, Ge52 2.51, Ge42 2.54", "O85": "H87 0.97, Ge49 1.78", "H86": "Ge41 1.54"}, "hirshfeld_charges_e": {"Ge41": 0.03, "Ge49": 0.32, "O85": -0.32, "H86": -0.08}, "gap_eV": {"r²SCAN+rVV10": 1.4, "HSE06-D3(BJ)": 1.77}, "dipole_e_Å": -0.18}]}, "structures": {"about": "Positions in Å of the reacting groups and the atoms that hold them, with the vacuum along +z. The minima and saddles are r²SCAN+rVV10's. The slab is periodic in its plane, so two bonded atoms may be printed a cell apart.", "the path's start": "Ge33 2.83 5.66 12.74; Ge36 5.65 2.84 12.49; Ge41 4.31 4.18 14.06; Ge42 7.15 6.98 13.98; Ge49 6.20 5.14 15.29; Ge52 7.97 3.35 15.32; Ge56 3.34 2.26 15.22; O73 5.86 5.72 16.95; O85 3.10 5.42 16.93; H86 2.47 5.94 17.43; H87 2.85 4.48 17.06", "the saddle": "Ge33 2.79 5.61 12.64; Ge36 5.68 2.90 12.50; Ge41 4.33 4.30 13.97; Ge42 7.20 7.01 14.12; Ge49 6.99 5.29 15.89; Ge52 8.19 3.17 15.36; Ge56 3.42 2.38 15.16; O73 7.89 6.00 17.31; O85 5.25 5.31 16.64; H86 4.77 5.07 15.50; H87 4.94 4.52 17.12", "the path's end": "Ge33 2.76 5.67 12.62; Ge36 5.72 2.84 12.44; Ge41 4.21 4.14 13.82; Ge42 7.16 6.98 14.20; Ge49 6.88 5.27 16.05; Ge52 8.16 3.22 15.39; Ge56 3.41 2.33 15.22; O73 7.99 6.05 17.27; O85 5.53 5.07 17.19; H86 5.06 5.07 14.70; H87 4.82 4.45 16.95"}, "run_times": ["search for the step's paths with the learned potential PET-MAD and D3(BJ) (87 atoms): 2,821 s on 16 vCPUs (AMD EPYC).", "starts for a second search with the learned potential PET-MAD and D3(BJ) (87 atoms): 330 s on 8 vCPUs (AMD EPYC).", "searches for saddles and their ends with a learned potential, and not DFT (87 atoms): 38 s on one shared H100.", "single points on a second search's paths with the learned potential PET-MAD and D3(BJ) (87 atoms): 42 s on 4 vCPUs (Intel Xeon).", "search for the lowest product with the learned potential PET-MAD and D3(BJ) (87 atoms): 467 s on 16 vCPUs (AMD EPYC).", "first guesses at the step's saddles with the learned potential PET-MAD and D3(BJ) (87 atoms): 256 s on 16 vCPUs (AMD EPYC).", "relaxations with a learned potential, and not DFT (87 atoms): 29 s on one shared H100.", "checks of the proposed structures with the learned potential PET-MAD and D3(BJ) (87 atoms): 17 s on 8 vCPUs (AMD EPYC).", "single points of a molecule or a capped cluster in HSE06-D3(BJ), ωB97M-V, r²SCAN+rVV10, in a triple-zeta basis, in PySCF (26 atoms): 353 s on 16 vCPUs (AMD EPYC).", "single points of a molecule or a capped cluster in HSE06-D3(BJ), ωB97M-V, r²SCAN+rVV10, in a triple-zeta basis, in PySCF (3 atoms): 12 s on 8 vCPUs (AMD EPYC).", "single points of a molecule or a capped cluster in HSE06-D3(BJ), ωB97M-V, r²SCAN+rVV10, in a triple-zeta basis, in PySCF, 3 runs (29 atoms): 322 to 406 s each on 32 vCPUs (AMD EPYC, Intel Xeon)."]}